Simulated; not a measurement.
{"title": "Au dissolved in RuAl", "series": ["Au in intermetallic compounds, on a host atom's site", "Guests in RuAl, on the Al site", "Guests in RuAl, on the Ru site"], "method": "Plane-wave PAW DFT in our DFT code, in a neutral periodic cell of the ideal crystal, of fixed size, at 0 K, with no zero-point energy or spin–orbit coupling. The learned potentials PET-MAD-S 1.6 and PET-OMat-S 1.0 proposed starting structures, and give none of the values. r²SCAN relaxed them with quicker settings: a 2×2×2 k-mesh, a smearing of 0.2 eV, coarser grids, larger cores for a host's late metals, and plane waves that fade out around 390 eV. r²SCAN's energies are single points at those structures, on a 5×5×5 mesh (interpolated from a coarser one) with that cutoff at 450 eV and a search for lower electronic and magnetic states, and are extrapolated from a smearing of 0.1 eV to none. PBEsol, RPBE and optB86b-vdW gave single points on the coarse mesh, with spin only where r²SCAN has moments and with those structures stretched to each one's own lattice, and take r²SCAN's correction for the mesh.", "definitions": "A solution energy is that of putting one guest atom in the crystal, and is positive where that costs energy. The guest comes from face-centred cubic Au. A removed host atom goes to a reservoir at either of two limits. Each is where the host meets that pure element (hexagonal close-packed Ru; face-centred cubic Al) or, if that comes first, where the other element's vacancies cost nothing. Each method has its own limits, which are named as in r²SCAN. These are outer bounds, which ignore antisites, the host's other compounds and any that the guest would form. A relaxation volume is by how much the defect would swell a free crystal, from the cell's pressure. The strain energy is roughly what that swelling would take off the solution energy, and hasn't been taken off. A route's highest saddle includes the making of any vacancy, and so is its activation energy in equilibrium, along its easiest direction. Routes and sites that aren't listed aren't compared, and may be lower.", "known_errors": "These solution energies haven't been checked against measurements. In compounds, activation energies were on average 51% off the measured ones, and 9 of 10 were too high. That misses our mark for the values. In tests, a final mesh 1.6 times as dense moved 9 solution energies by 0.03 eV on average (0.9% of their size, and 0.06 eV at most). Cells of twice the size moved 15 solution energies by 0.05 eV on average (1.4% of their size, and 0.19 eV at most). VASP in our DFT code's place moved 9 solution energies by 0.01 eV on average (0.3% of their size, and 0.03 eV at most).", "doubts": ["Some of these results are doubtful; see the notes after them."], "host": {"name": "RuAl", "structure": "CsCl type", "space_group": "Pm-3m (221)", "r²SCAN lattice constants, Å": [2.983, 2.983, 2.983], "r²SCAN bulk modulus, GPa": 220, "supercell": "108 sites, at least 12.66 Å from their images", "formation energy, eV per atom": {"r²SCAN": -0.71, "PBEsol": -0.63, "RPBE": -0.63, "optB86b-vdW": -0.63}, "r²SCAN mean Bader charges, e": {"Ru": -2.12, "Al": 2.12}, "r²SCAN chemical potentials, in eV from the pure elements'": {"Ru-rich": {"Ru": 0.0, "Al": -1.42}, "Al-rich": {"Ru": -1.42, "Al": 0.0}}}, "sites": {"on the Ru site": {"solution energy, eV": {"against pure Ru": {"r²SCAN": -0.23, "PBEsol": -0.3, "RPBE": -0.12, "optB86b-vdW": -0.22}, "Ru-rich": {"r²SCAN": -0.23, "PBEsol": -0.3, "RPBE": -0.12, "optB86b-vdW": -0.22}, "Al-rich": {"r²SCAN": -1.65, "PBEsol": -1.55, "RPBE": -1.39, "optB86b-vdW": -1.48}}, "agreement": "r²SCAN, PBEsol, RPBE and optB86b-vdW put its value against pure Ru from -0.30 to -0.12 eV, a spread of 78% of r²SCAN's value.", "in r²SCAN": {"guest's nearest atoms' distances, Å": {"Al": [2.68, 2.68, 2.68, 2.68, 2.68, 2.68, 2.68, 2.68], "Ru": [2.95, 2.95, 2.95, 2.95, 2.95, 2.95]}, "guest's Bader charge, e": -1.76, "guest's Bader volume, Å³": 22.3, "guest's moment, μB": 0.0, "relaxation volume, Å³": 3.3, "those distances in the perfect crystal, Å": {"Al": [2.58, 2.58, 2.58, 2.58, 2.58, 2.58, 2.58, 2.58], "Ru": [2.98, 2.98, 2.98, 2.98, 2.98, 2.98]}, "guest's distance from the site, Å": 0.0, "largest move of a host atom, Å": 0.1, "strain energy of the fixed cell, eV": 0.01, "atoms around the guest (x y z from it, Å)": "Al 1.55 1.55 1.55; Al -1.55 -1.55 1.55; Al 1.55 -1.55 1.55; Al 1.55 -1.55 -1.55; Al -1.55 1.55 1.55; Al -1.55 -1.55 -1.55; Al -1.55 1.55 -1.55; Al 1.55 1.55 -1.55; Ru 0.00 0.00 2.95; Ru -2.95 0.00 0.00; Ru 2.95 0.00 0.00; Ru 0.00 -2.95 0.00; Ru 0.00 0.00 -2.95; Ru 0.00 2.95 0.00"}}, "on the Al site": {"solution energy, eV": {"against pure Al": {"r²SCAN": 2.87, "PBEsol": 2.58, "RPBE": 2.66, "optB86b-vdW": 2.65}, "Ru-rich": {"r²SCAN": 1.45, "PBEsol": 1.33, "RPBE": 1.39, "optB86b-vdW": 1.39}, "Al-rich": {"r²SCAN": 2.87, "PBEsol": 2.58, "RPBE": 2.66, "optB86b-vdW": 2.65}}, "agreement": "r²SCAN, PBEsol, RPBE and optB86b-vdW put its value against pure Al from 2.58 to 2.87 eV, a spread of 10% of r²SCAN's value.", "in r²SCAN": {"guest's nearest atoms' distances, Å": {"Ru": [2.62, 2.62, 2.62, 2.62, 2.62, 2.62, 2.62, 2.62], "Al": [3.0, 3.0, 3.01, 3.01, 3.01, 3.01]}, "guest's Bader charge, e": -0.58, "guest's Bader volume, Å³": 16.1, "guest's moment, μB": 0.0, "relaxation volume, Å³": 5.0, "those distances in the perfect crystal, Å": {"Ru": [2.58, 2.58, 2.58, 2.58, 2.58, 2.58, 2.58, 2.58], "Al": [2.98, 2.98, 2.98, 2.98, 2.98, 2.98]}, "guest's distance from the site, Å": 0.0, "largest move of a host atom, Å": 0.04, "strain energy of the fixed cell, eV": 0.01, "atoms around the guest (x y z from it, Å)": "Ru 1.51 -1.51 1.51; Ru -1.51 -1.51 1.51; Ru -1.51 1.51 1.51; Ru 1.51 -1.51 -1.51; Ru 1.51 1.51 -1.51; Ru 1.51 1.51 1.51; Ru -1.51 -1.51 -1.51; Ru -1.51 1.51 -1.51; Al 0.00 0.00 3.00; Al 0.00 0.00 -3.00; Al 3.01 0.00 0.00; Al 0.00 -3.01 0.00; Al -3.01 0.00 0.00; Al 0.00 3.01 0.00"}}}, "compared": {"Ru-rich": {"lowest of these sites": {"r²SCAN": "Ru site", "PBEsol": "Ru site", "RPBE": "Ru site", "optB86b-vdW": "Ru site"}, "each route's highest saddle over the guest on its lowest site, eV": {"by Ru vacancies": {"r²SCAN": 3.95, "PBEsol": 4.13, "RPBE": 3.69, "optB86b-vdW": 3.87}, "by Al vacancies": {"r²SCAN": 6.98, "PBEsol": 7.3, "RPBE": 6.46, "optB86b-vdW": 6.94}}, "lowest of these routes": {"r²SCAN": "by Ru vacancies", "PBEsol": "by Ru vacancies", "RPBE": "by Ru vacancies", "optB86b-vdW": "by Ru vacancies"}}, "Al-rich": {"lowest of these sites": {"r²SCAN": "Ru site", "PBEsol": "Ru site", "RPBE": "Ru site", "optB86b-vdW": "Ru site"}, "each route's highest saddle over the guest on its lowest site, eV": {"by Ru vacancies": {"r²SCAN": 2.52, "PBEsol": 2.87, "RPBE": 2.43, "optB86b-vdW": 2.61}, "by Al vacancies": {"r²SCAN": 11.24, "PBEsol": 11.06, "RPBE": 10.26, "optB86b-vdW": 10.71}}, "lowest of these routes": {"r²SCAN": "by Ru vacancies", "PBEsol": "by Ru vacancies", "RPBE": "by Ru vacancies", "optB86b-vdW": "by Ru vacancies"}}}, "notes_on_the_results": {"doubts": ["The route by Ru vacancies has doubts, which its own record lists.", "The route by Al vacancies has doubts, which its own record lists."]}, "run_times": ["r²SCAN relaxation of the perfect supercell, in our DFT code (108 atoms): 33 s on 16 vCPUs (AMD EPYC).", "r²SCAN single points at the full cutoff, on the fine mesh with a search for lower electronic states, and on the coarse mesh, in our DFT code, 3 runs (108 atoms): 963 to 1,511 s each on 16 vCPUs (AMD EPYC).", "single points in PBEsol, RPBE, optB86b-vdW, in our DFT code, 3 runs (108 atoms): 70 to 171 s each on 8 vCPUs (AMD EPYC, Intel Xeon).", "relaxations of a reference crystal or molecule in each functional, in our DFT code, 8 runs (2 to 4 atoms): 5 to 23 s each on 8 vCPUs (AMD EPYC).", "a search for single sites' forms with the learned potential PET-MAD-S 1.6, which only proposes structures, 2 runs (108 atoms): 66 to 87 s each on 4 vCPUs (AMD EPYC).", "r²SCAN relaxations of one site, in our DFT code, 2 runs (108 atoms): 49 to 71 s each on 8 vCPUs (AMD EPYC, Intel Xeon)."]}